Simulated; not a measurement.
{"formula": "Ni3Ga", "space_group": "Pm-3m", "property": "Bader charges", "method": {"name": "r²SCAN, with Bader's analysis of the density", "program": "our DFT code", "known_error": "In our tests on over 100 crystals, our DFT code's and VASP's mean charges of an element differed by 0.01 e in the median, and by about 0.3 e at most, in perchlorates, where our DFT code's match a calculation with all the electrons."}, "notes": ["A Bader charge is not an oxidation state: in a salt it's usually smaller, and in an alloy it also counts how the atoms share the space.", "Our own script averages the atoms' charges, and gives any maximum of the density on a bond between two like atoms of a non-metal or metalloid to those atoms.", "Electrons between the atoms, as in an electride, count as an atom's unless the density has a maximum there.", "The remaining notes are on the crystal's structure and ground state.", "r²SCAN can give a metal moments that are too large, or that the real one lacks, and can choose the wrong order."], "values": {"mean_charges_e": {"Ni": -0.15, "Ga": 0.46}, "mean_basin_volumes_Å3": {"Ni": 11.1, "Ga": 10.9}}, "structure": {"cell": {"a": 3.539}, "sites": [["Ni", "3c", 0, 0.5, 0.5], ["Ga", "1a", 0, 0, 0]], "relaxed_in": "r²SCAN", "starting_structure": "a calculated one from the Materials Project"}, "ground_state": {"method": "r²SCAN", "program": "our DFT code", "energy_above_hull_meV_per_atom": 0, "magnetic_order": "ferromagnetic"}, "run_times": {"this_property": ["Our DFT code, r²SCAN single point with Bader charges (4 atoms, 4,394 k-points, spin-polarised): 14 s on 4 vCPUs (AMD EPYC)."]}}